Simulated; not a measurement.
{"material": "ScNi₂Ga on AlSb(110)", "family": "metallic compounds on III–V and II–VI semiconductors", "design": {"semiconductor": "AlSb", "face": "(110)", "contact": "ScNi2Ga"}, "name": "ScNi₂Ga on AlSb(110)", "semiconductor": "AlSb", "semiconductor_face": "(110)", "contact": "ScNi2Ga", "contact_structure": "relaxed from COD 1523490", "contact_space_group": "Fm-3m", "spin": "none, so any magnetic order is left out", "terminating_element": null, "segregated_element": null, "method": "Periodic cells of alternating semiconductor and contact, each with two interfaces and its own orientation of the contact, which takes the strain. The learned potential PET-MAD chose each cell's endings and arrangement. Our DFT code then relaxed all but the semiconductor's middle in r²SCAN (PAW, 480 eV). A barrier joins r²SCAN's Fermi level to the bulk's HSE06 band edges through the electrostatic potential in that middle, with spin–orbit coupling in the valence edge. It and the interface energy are means of the cell's two interfaces. The interface energy is against the bulk semiconductor and the strained contact, whose strain energy is the learned potential's, at the chemical potentials given, which are in the middle of any range that is left free, and against the pure element for any added atoms. That with no reservoir has each cell at the potentials that favour it least, of those that the two crystals allow. A relaxation has settled once its forces are under 0.12 eV/Å and the next step promises under 0.03 eV, or once they are under 0.35 eV/Å and two steps have gained under 0.03 eV.", "check_against_measurements": {"summary": "This method failed its comparison with measurements on such contacts. Against 47 published barriers of cleanly laid contacts on III–V crystals, nearly all pure metals and two on an antimony-covered face, it was 0.30 eV off (root mean square), and 0.19 eV too low on average. The difference between two contacts on one crystal was 0.22 eV off, which is worse than the 0.17 eV of predicting none, though the difference between two semiconductors under one metal did beat that. These compounds, the ordered alloys and interface energies are unchecked. So these values are this method's, and aren't known to be a real contact's.", "properties": {}}, "notes": ["with one cell, the barrier is that of the arrangement found, and another search could give a different one", "every interface is clean and at 0 K; the search lets the outer 3 to 4 Å of each crystal mix, which for a reactive metal can take up most or all of the contact, as that may be only 11 Å thick", "the search is short and can miss the lowest arrangement, and the barriers have no image lowering or band bending", "the k-mesh is shifted to leave out the zone's centre, so states at a band's very edge aren't sampled; a negative barrier means that the Fermi level lies in the band, and its size is rough", "VASP supplied the band edges' small steps from the k-mesh to the true extrema, and the spin–orbit shift"], "electron_barrier_eV": 0.54, "hole_barrier_eV": 1.03, "hse06_band_gap_eV": 1.57, "interface_energy_J_per_m2": 0.02, "interface_energy_with_no_reservoir_J_per_m2": 0.67, "values_are": "means over the cells", "cells_without_a_result": 0, "barrier_standard_error_eV": 0.14, "barrier_standard_error_is": "from the 0.14 eV by which such a contact's cells usually scatter", "chemical_potentials_against_the_elements_eV": {"Al": -0.27, "Sb": -0.27, "Sc": -0.76, "Ni": -0.38, "Ga": -0.76}, "cells": [{"contact_face": "(110)", "contact_strains_percent": [3.2, 3.2], "area_angstrom2": 54.0, "formula": "Al22Ga12Ni26Sb24Sc15", "electron_barrier_eV": 0.54, "hole_barrier_eV": 1.03, "interface_energy_J_per_m2": 0.02, "rough_electron_barriers_at_the_semiconductors_upper_and_lower_faces_from_the_field_in_its_middle_eV": [0.48, 0.6], "k_mesh": [4, 4, 1], "largest_force_eV_per_angstrom": 0.074, "relaxation_settled": true, "thickest_mixed_layer_angstrom": 0.0, "contact_atoms": 53, "contact_atoms_over_3.6_angstrom_from_the_semiconductors": 34, "structure_from_the_learned_potential": {"lattice_angstrom": [[4.37, 6.18, 0.0], [-4.37, 6.18, 0.0], [-0.012, -6.045, 38.803]], "species": ["Sc", "Ga", "Ga", "Sc", "Ni", "Ni", "Ni", "Ni", "Ni", "Ga", "Ga", "Ni", "Ni", "Sc", "Sc", "Ni", "Al", "Al", "Sc", "Sb", "Sb", "Sb", "Sb", "Al", "Al", "Al", "Al", "Sb", "Sb", "Al", "Al", "Sb", "Sb", "Al", "Al", "Sb", "Sb", "Al", "Al", "Sb", "Sb", "Al", "Al", "Sb", "Sb", "Al", "Al", "Sb", "Sb", "Al", "Al", "Sb", "Sb", "Sb", "Sb", "Al", "Al", "Al", "Al", "Sb", "Sb", "Sb", "Sb", "Sc", "Sc", "Ni", "Ni", "Ni", "Ni", "Sc", "Sc", "Ni", "Ni", "Ga", "Ga", "Ni", "Ni", "Sc", "Sc", "Ga", "Ga", "Ni", "Ni", "Ni", "Ni", "Sc", "Sc", "Ga", "Ga", "Ni", "Ni", "Ni", "Ni", "Sc", "Sc", "Ga", "Ga", "Ni", "Ni"], "cartesian_positions_angstrom": [[-2.173, 4.636, -16.467], [-2.175, 7.725, -16.396], [2.195, 7.707, -16.333], [2.197, 4.59, -16.248], [0.055, 9.217, -16.361], [-0.039, 3.037, -16.36], [0.012, 0.091, -16.315], [0.012, 6.272, -16.311], [-2.176, 6.111, -14.499], [0.13, 10.828, -14.439], [-0.111, 4.647, -14.436], [-2.175, 3.124, -14.37], [2.195, 6.225, -14.295], [-0.086, 7.823, -14.16], [0.106, 1.641, -14.162], [2.192, 3.853, -13.507], [3.538, 5.464, -12.259], [0.849, 5.469, -12.258], [-2.177, 4.861, -12.236], [2.193, 7.932, -12.141], [-2.181, 7.854, -12.137], [0.011, 10.811, -9.824], [0.011, 4.63, -9.823], [-2.175, 9.199, -9.852], [2.197, 9.219, -9.771], [-0.026, 6.175, -7.636], [-4.342, 6.176, -7.636], [-2.182, 7.72, -7.64], [2.187, 7.677, -7.633], [-2.185, 9.27, -5.463], [-2.185, 3.09, -5.463], [0.0, 10.816, -5.463], [0.0, 4.635, -5.463], [0.0, 0.0, -3.278], [0.0, 6.18, -3.278], [-2.185, 7.725, -3.278], [2.185, 7.725, -3.278], [-2.185, 9.27, -1.092], [-2.185, 3.09, -1.092], [0.0, 10.816, -1.092], [0.0, 4.635, -1.092], [0.0, 0.0, 1.092], [0.0, 6.18, 1.092], [-2.185, 7.725, 1.092], [2.185, 7.725, 1.092], [2.185, 3.09, 3.278], [-2.185, 3.09, 3.278], [0.0, 10.816, 3.278], [0.0, 4.635, 3.278], [0.0, 0.0, 5.463], [0.0, 6.18, 5.463], [-2.185, 7.725, 5.463], [2.185, 7.725, 5.463], [-0.003, 10.758, 7.602], [-0.004, 4.578, 7.602], [-2.19, 9.223, 7.675], [2.18, 9.222, 7.675], [-0.004, 12.301, 9.721], [-0.005, 6.121, 9.722], [-2.188, 7.829, 9.969], [2.182, 7.829, 9.968], [-0.002, 10.846, 12.046], [-0.001, 4.666, 12.046], [-0.005, 1.568, 12.091], [-0.004, 7.749, 12.091], [2.182, 3.094, 12.184], [-2.187, 3.095, 12.182], [-0.007, 3.075, 14.198], [-0.01, 9.257, 14.2], [2.184, 4.817, 14.118], [-2.185, 4.817, 14.114], [0.001, 0.165, 14.259], [0.002, 6.346, 14.259], [2.182, 7.864, 14.222], [-2.188, 7.858, 14.22], [-2.191, 6.312, 16.214], [2.178, 6.316, 16.21], [-0.001, 7.852, 16.304], [-0.001, 1.671, 16.303], [0.0, 10.922, 16.224], [-0.004, 4.742, 16.224], [2.188, 3.234, 16.232], [-2.182, 3.243, 16.237], [-0.014, 9.488, 18.321], [0.005, 3.307, 18.321], [-2.185, 4.775, 18.325], [2.185, 4.765, 18.321], [-2.187, 7.828, 18.306], [2.184, 7.888, 18.303], [-0.007, 0.05, 18.323], [0.015, 6.23, 18.322], [-2.189, 6.309, 20.44], [2.179, 6.383, 20.31], [-0.004, 7.862, 20.346], [0.003, 1.679, 20.346], [0.028, 10.958, 20.416], [-0.031, 4.778, 20.416], [2.187, 3.142, 20.345], [-2.183, 3.218, 20.432]]}, "structure_relaxed_in_r2scan": {"lattice_angstrom": [[4.37, 6.18, 0.0], [-4.37, 6.18, 0.0], [-0.012, -6.054, 38.779]], "species": ["Sc", "Ga", "Ga", "Sc", "Ni", "Ni", "Ni", "Ni", "Ni", "Ga", "Ga", "Ni", "Ni", "Sc", "Sc", "Ni", "Al", "Al", "Sc", "Sb", "Sb", "Sb", "Sb", "Al", "Al", "Al", "Al", "Sb", "Sb", "Al", "Al", "Sb", "Sb", "Al", "Al", "Sb", "Sb", "Al", "Al", "Sb", "Sb", "Al", "Al", "Sb", "Sb", "Al", "Al", "Sb", "Sb", "Al", "Al", "Sb", "Sb", "Sb", "Sb", "Al", "Al", "Al", "Al", "Sb", "Sb", "Sb", "Sb", "Sc", "Sc", "Ni", "Ni", "Ni", "Ni", "Sc", "Sc", "Ni", "Ni", "Ga", "Ga", "Ni", "Ni", "Sc", "Sc", "Ga", "Ga", "Ni", "Ni", "Ni", "Ni", "Sc", "Sc", "Ga", "Ga", "Ni", "Ni", "Ni", "Ni", "Sc", "Sc", "Ga", "Ga", "Ni", "Ni"], "cartesian_positions_angstrom": [[-2.178, 4.608, -16.492], [-2.177, 7.759, -16.375], [2.193, 7.701, -16.319], [2.193, 4.612, -16.255], [0.045, 9.194, -16.331], [-0.032, 3.014, -16.331], [0.04, 0.12, -16.31], [-0.024, 6.302, -16.308], [-2.178, 6.069, -14.584], [0.138, 10.82, -14.442], [-0.124, 4.64, -14.442], [-2.178, 3.09, -14.344], [2.191, 6.226, -14.303], [-0.114, 7.811, -14.128], [0.128, 1.629, -14.128], [2.191, 3.86, -13.536], [3.529, 5.455, -12.273], [0.854, 5.456, -12.272], [-2.178, 4.939, -12.298], [2.192, 7.929, -12.138], [-2.179, 7.894, -12.088], [0.012, 10.812, -9.829], [-0.004, 4.632, -9.829], [-2.181, 9.23, -9.832], [2.189, 9.221, -9.765], [-0.027, 6.177, -7.648], [-4.338, 6.177, -7.648], [-2.183, 7.729, -7.623], [2.188, 7.678, -7.619], [-2.185, 9.27, -5.463], [-2.185, 3.09, -5.463], [0.0, 10.816, -5.463], [0.0, 4.635, -5.463], [0.0, 0.0, -3.278], [0.0, 6.18, -3.278], [-2.185, 7.725, -3.278], [2.185, 7.725, -3.278], [-2.185, 9.27, -1.092], [-2.185, 3.09, -1.092], [0.0, 10.816, -1.092], [0.0, 4.635, -1.092], [0.0, 0.0, 1.092], [0.0, 6.18, 1.092], [-2.185, 7.725, 1.092], [2.185, 7.725, 1.092], [2.185, 3.09, 3.278], [-2.185, 3.09, 3.278], [0.0, 10.816, 3.278], [0.0, 4.635, 3.278], [0.0, 0.0, 5.463], [0.0, 6.18, 5.463], [-2.185, 7.725, 5.463], [2.185, 7.725, 5.463], [-0.003, 10.772, 7.603], [-0.002, 4.591, 7.603], [-2.188, 9.227, 7.69], [2.183, 9.227, 7.691], [-0.003, 12.302, 9.742], [-0.006, 6.122, 9.742], [-2.19, 7.838, 9.97], [2.18, 7.838, 9.971], [-0.006, 10.848, 12.047], [-0.003, 4.668, 12.047], [-0.006, 1.572, 12.122], [-0.004, 7.752, 12.122], [2.181, 3.107, 12.158], [-2.189, 3.113, 12.157], [-0.003, 3.067, 14.221], [-0.012, 9.248, 14.221], [2.18, 4.806, 14.134], [-2.19, 4.802, 14.129], [-0.005, 0.162, 14.251], [-0.003, 6.343, 14.251], [2.18, 7.865, 14.209], [-2.19, 7.86, 14.204], [-2.19, 6.336, 16.192], [2.179, 6.337, 16.2], [-0.003, 7.858, 16.312], [-0.005, 1.677, 16.312], [-0.001, 10.922, 16.214], [-0.006, 4.742, 16.214], [2.182, 3.223, 16.223], [-2.186, 3.235, 16.24], [-0.017, 9.524, 18.328], [0.011, 3.343, 18.328], [-2.188, 4.779, 18.321], [2.182, 4.762, 18.325], [-2.189, 7.823, 18.292], [2.181, 7.887, 18.295], [-0.026, 0.014, 18.304], [0.023, 6.194, 18.303], [-2.189, 6.331, 20.448], [2.181, 6.417, 20.319], [-0.01, 7.852, 20.32], [0.003, 1.672, 20.32], [0.029, 10.961, 20.416], [-0.037, 4.781, 20.416], [2.182, 3.095, 20.324], [-2.188, 3.191, 20.419]]}}], "notes_on_the_results": {"notes": ["the search could add or remove atoms at the chemical potentials given, as if from a reservoir, and the interface energy includes what that gained; had the two crystals been their only source, with pure elements left over, the same cells would give 0.67 J/m², or less if those elements reacted in turn"]}, "run_times": ["structure search with the learned potential PET-MAD, 3 runs (99 to 217 atoms): 774 to 1,084 s each on 16 vCPUs (AMD EPYC).", "r²SCAN relaxation in our DFT code (99 atoms): 201 s on 16 vCPUs (Intel Xeon).", "r²SCAN single point in our DFT code (99 atoms): 278 s on 16 vCPUs (AMD EPYC)."]}